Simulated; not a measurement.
{"what": "The passage of one Au atom through monolayer 1H-MoS₂ with two S vacancies, one in each face and as close as they can be, at 6% biaxial tension.", "series": ["Metals through monolayer 1H-MoS₂ with two S vacancies, one in each face and as close as they can be, at 6% biaxial tension (the metal changes)", "Au through monolayer 1H-MoS₂ with two S vacancies, one in each face and as close as they can be, under biaxial tension (the strain changes)"], "method": "Plane-wave PAW DFT in our DFT code, with a smooth cutoff about 450 eV, Gaussian smearing of 0.01 eV, a dipole correction and a search for lower electronic states at each minimum and top. Structures, and every value that names no other method, are from r²SCAN+rVV10 on Γ alone, at its own lattice constant. The values of HSE06+rVV10, rev-vdW-DF2, RPBE are single points at those structures, and not their own minima or saddles. HSE06's rVV10 has our DFT code's own fitted damping. RPBE has no dispersion. Each value under energies includes the change that r²SCAN+rVV10 gave on a Γ-centred 3×3 k-mesh. The periodic cell is neutral, with one guest, and the sheet free-standing, with no substrate, metal film or field. Energies are static, with no zero-point or thermal terms, and with collinear spin and no spin–orbit coupling.", "search": "The learned potential PET-MAD-S 1.6 proposed the structures: it dropped the atom on up to ten spots of each face (or of one, where they're alike) and put it at 16 random places in the sheet, all within 2.5 Å of the defect's middle, and relaxed 6 ways through, of which 2 had their minima relaxed in DFT. The minima and tops given here were then relaxed in r²SCAN+rVV10, with every atom free and the cell fixed, the tops by a climbing elastic band. The atom was also dropped into the widest channel in r²SCAN+rVV10 itself. The path is the lowest over all those hops, which may be joined through copies by symmetry. Hops that looked far lower than the highest weren't climbed. No path was tried on which the atom stays behind in place of one of the sheet's, so a lower route may exist. The landings and the path were chosen on the coarser k-mesh. In choosing the deepest minimum, two more within 0.15 eV of the lowest were also compared on the finer one.", "lab_check": "The barriers are unchecked, as we found no measured one for a metal's passage through a known opening. Against related measurements, mostly on supported sheets or bulk crystals, r²SCAN+rVV10 missed two of our marks. Taking a top under the free atom's energy plus 0.3 eV as passable, it gave 4 of 5 reported outcomes (3 of them inferred with DFT's help), but not the only one that was blocked, Au at bilayer silica. For K on graphene it gave a binding 46% (0.46 eV) stronger, and a height just over 7% lower, than those on graphite, against marks of 25% and 7%. It met our marks on 6 bond lengths in graphene's holes (1.2% off on average; 4 are EXAFS fits of N-doped carbon powders) and on adatoms' sites and magnetism (5 of 6 right, but not Co's site).", "known_errors": "The search can miss a lower path or minimum. A second one, with other random starts and twice the effort, moved 5 of 58 random cases' barriers by over 0.1 eV: one down by 0.4 eV (53%), and four up by 8 to 14%. Another learned potential led DFT to a barrier over 0.1 eV lower in 2 of 27 (by 4 to 5%), and to such a deeper minimum in 1 of 28 (by 7% of its binding). Cells about twice as large moved 10 barriers by 0.05 eV on average (1.5% of their mean, but 45% of the smallest), and their binding energies by up to 7%, though the cases that depend most on the k-mesh weren't among them. In 4 cases VASP, on the same structures, differed by up to 0.02 eV in the barrier (at most 8%) and up to 0.13 eV in the binding energy (29% of that one).", "definitions": "A minimum counts if the guest has pulled none of the sheet's atoms from its place and lies within 3.3 Å of the defect's axis, or else only where no other was found. A landing is the lowest such one that an atom dropped from that side relaxed into, which can lie within the sheet, or at which the proposed paths stopped at over 2.1 Å from the middle on that side, if the way from there has the same top. A barrier is the path's top over that landing, so it leaves out the energy to get away again afterwards. The binding energy is the free atom's and the empty sheet's, less that of the deepest minimum that counts, which needn't lie on the path. A height is over the sheet's middle plane, as that lies about the atom. The solid metal is fcc Au.", "empty_sheet": {"cell": "Mo27S52", "unstrained_lattice_constant_A": 3.172, "faces_are_alike": true, "widest_straight_channel_radius_to_the_nuclei_A": 1.88, "cell_moment_muB": {"r²SCAN+rVV10": 0.0, "HSE06+rVV10": 0.0, "rev-vdW-DF2": 0.0, "RPBE": 0.0}, "highest_filled_and_lowest_empty_level_from_the_upper_vacuum_eV": {"r²SCAN+rVV10": [-5.77, -5.45], "HSE06+rVV10": [-6.1, -5.48]}, "about": "This is the lowest form that was found from starts near the plain cut. One whose atoms have hopped to other sites could be lower.", "largest_move_as_the_opening_relaxed_A": 0.12}, "free_atom_moment_muB": {"r²SCAN+rVV10": 1.0, "HSE06+rVV10": 1.0, "rev-vdW-DF2": 1.0, "RPBE": 1.0}, "outcome": "A negative barrier means that those single points put the top's structure under the landing's, so that they show no barrier at that structure. In r²SCAN+rVV10 the opening holds the atom 3.2 eV more tightly than the perfect sheet does, so getting away costs more than passing.", "energies": {"barrier_from_above_eV": {"r²SCAN+rVV10": 0.1, "HSE06+rVV10": -0.04, "rev-vdW-DF2": 0.25, "RPBE": 0.3}, "binding_energy_eV": {"r²SCAN+rVV10": 4.35, "HSE06+rVV10": 4.7, "rev-vdW-DF2": 3.6, "RPBE": 2.65}, "top_over_the_free_atom_eV": {"r²SCAN+rVV10": -4.25, "HSE06+rVV10": -4.74, "rev-vdW-DF2": -3.36, "RPBE": -2.35}, "deepest_minimum_over_the_solid_metal_eV": {"r²SCAN+rVV10": -0.53}, "top_over_the_solid_metal_eV": {"r²SCAN+rVV10": -0.44}, "deepest_minimum_over_an_adatom_on_the_perfect_sheet_eV": {"r²SCAN+rVV10": -3.24, "HSE06+rVV10": -3.6, "rev-vdW-DF2": -2.69, "RPBE": -2.34}, "top_over_an_adatom_on_the_perfect_sheet_eV": {"r²SCAN+rVV10": -3.15, "HSE06+rVV10": -3.64, "rev-vdW-DF2": -2.44, "RPBE": -2.04}}, "agreement": {"barrier_from_above": "The 4 functionals span 0.34 eV (340% of r²SCAN+rVV10's value), and differ in sign.", "binding_energy": "The 4 functionals span 2.05 eV (47% of r²SCAN+rVV10's value), and agree on the sign.", "top_over_the_free_atom": "The 4 functionals span 2.39 eV (56% of r²SCAN+rVV10's value), and agree on the sign."}, "landing_from_above": {"height_A": 1.72, "nearest_neighbours_A": {"Mo": [2.71, 2.71, 2.71]}, "guest_hirshfeld_moment_muB": 0.02, "guest_bader_charge_e": -0.4, "largest_move_of_a_sheet_atom_A": 0.3, "cell_moment_muB": {"r²SCAN+rVV10": 1.0, "HSE06+rVV10": 1.0, "rev-vdW-DF2": 1.0, "RPBE": 1.0}, "highest_filled_and_lowest_empty_level_from_the_upper_vacuum_eV": {"r²SCAN+rVV10": [-5.7, -5.29], "HSE06+rVV10": [-6.01, -5.24]}}, "top_of_the_path": {"height_A": 1.44, "nearest_neighbours_A": {"Mo": [2.67, 2.67, 2.68]}, "guest_hirshfeld_moment_muB": 0.06, "guest_bader_charge_e": -0.47, "largest_move_of_a_sheet_atom_A": 0.46, "cell_moment_muB": {"r²SCAN+rVV10": 1.0, "HSE06+rVV10": 3.0, "rev-vdW-DF2": 1.0, "RPBE": 1.0}, "highest_filled_and_lowest_empty_level_from_the_upper_vacuum_eV": {"r²SCAN+rVV10": [-5.73, -5.67], "HSE06+rVV10": [-6.06, -5.64]}, "energy_of_bending_the_sheet_alone_eV": 0.41}, "path": {"about": "From above to below, in r²SCAN+rVV10, without the finer mesh. Energies count from the landing from above, and the images' include the smearing's entropy.", "steps": [{"minimum_eV": 0.0, "height_A": 1.72, "nearest_neighbours_A": {"Mo": [2.71, 2.71, 2.71]}}, {"hop": "climbed", "top_eV": 0.08, "images_height_A": [1.72, 1.44, 1.03, 0.61, 0.21, -0.31, -0.84, -1.08, -1.44, -1.71], "images_eV": [0.0, 0.08, -0.02, 0.05, 0.06, 0.06, 0.01, -0.01, 0.08, 0.0], "images_cell_moment_muB": [1.0, 1.0, 1.0, 1.0, 1.0, 1.0, 1.0, 1.0, 1.0, 1.0], "its_dips_relaxed": [{"minimum_eV": -0.02, "height_A": 1.05, "nearest_neighbours_A": {"Mo": [2.6, 2.6, 2.63]}}, {"minimum_eV": 0.0, "height_A": -1.71, "nearest_neighbours_A": {"Mo": [2.71, 2.71, 2.71]}}]}, {"minimum_eV": 0.0, "height_A": -1.72, "nearest_neighbours_A": {"Mo": [2.71, 2.71, 2.71]}}], "crosses_this_far_from_the_axis_A": 0.0, "higher_paths_tops_eV": [0.51]}, "structures": {"about": "Cartesian positions in Å, from r²SCAN+rVV10, of the guest and of 24 of the sheet's atoms about its way.", "cell": [[15.132, 8.737, 0.0], [-15.132, 8.737, 0.0], [0.0, 0.0, 17.0]], "empty": ["Mo 3.30 -1.90 0.00", "Mo 1.60 0.91 0.00", "S 3.27 0.02 1.50", "S 3.27 0.02 -1.50", "Mo 5.02 0.98 0.00", "Mo -1.61 0.93 0.00", "Mo -3.36 3.86 0.00", "S -1.65 2.82 1.50", "S -1.65 2.82 -1.50", "Mo 0.00 3.81 0.00", "S 1.65 2.81 1.50", "S 1.65 2.81 -1.50", "Mo 3.35 3.85 0.00", "Mo -1.66 -4.83 0.00", "Mo -3.30 -1.90 0.00", "S -1.61 -2.84 1.50", "S -1.61 -2.84 -1.50", "Mo 1.66 -4.83 0.00", "Mo 0.01 -1.84 0.00", "S 1.62 -2.84 1.50", "S 1.62 -2.84 -1.50", "Mo -5.02 0.98 0.00", "S -3.27 0.02 1.50", "S -3.27 0.02 -1.50"], "landing_from_above": ["Au 0.01 0.00 1.75", "Mo 3.38 -1.95 -0.01", "Mo 1.83 1.08 0.07", "S 3.42 -0.01 1.51", "S 3.37 0.02 -1.48", "Mo 5.08 0.97 0.00", "Mo -1.85 1.07 0.09", "Mo -3.37 3.92 0.01", "S -1.70 2.98 1.54", "S -1.70 2.90 -1.48", "Mo 0.00 3.88 0.00", "S 1.71 2.98 1.53", "S 1.70 2.92 -1.49", "Mo 3.37 3.92 0.00", "Mo -1.71 -4.88 0.00", "Mo -3.36 -1.94 0.00", "S -1.73 -2.97 1.53", "S -1.68 -2.93 -1.49", "Mo 1.70 -4.88 0.00", "Mo -0.02 -2.13 0.07", "S 1.72 -2.95 1.51", "S 1.67 -2.92 -1.48", "Mo -5.08 0.96 0.01", "S -3.43 -0.02 1.54", "S -3.36 0.02 -1.48"], "top_of_the_path": ["Au 0.04 -0.01 1.47", "Mo 3.41 -1.96 0.00", "Mo 1.97 1.18 0.07", "S 3.47 -0.02 1.53", "S 3.41 -0.01 -1.49", "Mo 5.11 0.95 0.00", "Mo -1.96 1.13 0.11", "Mo -3.37 3.94 0.02", "S -1.71 3.03 1.55", "S -1.70 2.94 -1.48", "Mo 0.01 3.92 0.00", "S 1.73 3.05 1.55", "S 1.70 2.98 -1.51", "Mo 3.37 3.96 -0.01", "Mo -1.74 -4.90 0.01", "Mo -3.39 -1.96 -0.01", "S -1.79 -3.00 1.54", "S -1.72 -2.98 -1.51", "Mo 1.73 -4.90 0.01", "Mo -0.04 -2.29 0.08", "S 1.76 -2.98 1.52", "S 1.70 -2.96 -1.49", "Mo -5.10 0.95 0.01", "S -3.48 -0.04 1.55", "S -3.40 0.01 -1.49"]}, "run_times": ["relaxation with r²SCAN+rVV10 in our DFT code (3 atoms): 6 s on 8 vCPUs (AMD EPYC).", "starting structures, relaxed by the learned potential PET-MAD-S 1.6 (79 atoms): 60 s on 4 vCPUs (AMD EPYC).", "r²SCAN+rVV10 relaxations in our DFT code, with searches for lower electronic states, 21 runs (79 to 80 atoms): 336 to 1,759 s each on 16 vCPUs (AMD EPYC, AMD EPYC 9755, Intel Xeon).", "a search for resting places and paths, by the learned potential PET-MAD-S 1.6 (80 atoms): 1,314 s on 8 vCPUs (AMD EPYC).", "r²SCAN+rVV10 climbing elastic band in our DFT code, with a search for lower electronic states at its top, 6 runs (80 atoms): 1,891 to 12,223 s each on 16 vCPUs (AMD EPYC, Intel Xeon).", "single points in our DFT code, with searches for lower electronic states, by r²SCAN+rVV10, rev-vdW-DF2, RPBE, 6 runs (1 to 80 atoms): 32 to 2,578 s each on 16 vCPUs (AMD EPYC, AMD EPYC 9755, Intel Xeon).", "HSE06+rVV10 single point in our DFT code, started from r²SCAN+rVV10's, with searches for lower electronic states, 2 runs (80 atoms): 44 to 84 s each on one H100.", "single points in our DFT code, with searches for lower electronic states, by r²SCAN+rVV10 (79 atoms): 431 s on 16 vCPUs (AMD EPYC 9755).", "HSE06+rVV10 single point in our DFT code, started from r²SCAN+rVV10's, with searches for lower electronic states, 2 runs (1 to 79 atoms): 14 to 69 s each on one H200.", "r²SCAN+rVV10 relaxation of the solid metal in our DFT code (1 atoms): 7 s on 8 vCPUs (AMD EPYC)."]}